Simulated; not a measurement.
{"formula": "Mg3HgTe4", "space_group": "P-43m", "property": "band gap", "method": {"name": "HSE06, without phonons or spin–orbit coupling, but for the values that name the coupling", "program": "dft", "known_error": "In our tests on 150 semiconductors to which it gave 1 to 4 eV, HSE06 missed the measured gap by 0.3 eV on average, and was up to about 1 eV too narrow in ionic ones."}, "notes": ["The change that spin–orbit coupling makes to the gap is from HSE06 made self-consistent with it.", "In our tests on 16 gaps under 4 eV, HSE06 with the coupling was 0.2 eV narrower than measured on average, and it can be 1 eV narrower in an ionic crystal."], "values": {"band_gap_eV": 1.99, "gap_type": "direct", "valence_top_at": "Γ", "conduction_bottom_at": "Γ", "least_direct_gap_eV": 1.99, "band_gap_with_spin_orbit_eV": 1.7, "least_direct_gap_with_spin_orbit_eV": 1.7}, "structure": {"cell": {"a": 6.46}, "sites": [["Mg", "3c", 0, 0.5, 0.5], ["Hg", "1a", 0, 0, 0], ["Te", "4e", 0.2538, 0.2538, 0.2538]], "relaxed_in": "r²SCAN+rVV10", "starting_structure": "a calculated one, made by putting other elements into a structure from the Materials Project or the Crystallography Open Database and relaxing it with the learned potential PET-OMat"}, "ground_state": {"method": "r²SCAN+rVV10", "program": "dft", "energy_above_hull_meV_per_atom": 10, "band_gap_eV": 1.56, "band_gap_with_spin_orbit_eV": 1.32, "magnetic_order": "none"}, "run_times": {"this_property": ["HSE06 single point, 2 runs (8 atoms): 8 s (3×3×3 k-mesh) and 17 s (32 k-points) on 16 vCPUs.", "HSE06+SOC single point (8 atoms, 3×3×3 k-mesh): 1.8 min on 16 vCPUs (AMD EPYC).", "Together these used 35 vCPU-minutes."]}}